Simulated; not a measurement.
{"property": "capture of carriers at a defect's level", "host": "SiGe, ordered as zinc blende (the real alloy is random)", "formula": "SiGe", "space_group": "F-43m", "defect": "a vacancy of Ge", "symbol": "v_Ge", "level": "(0/-1)", "series": ["Capture at the levels of v_Ge in SiGe, ordered as zinc blende (the real alloy is random)", "Capture at the (0/-1) level of v_Ge in SiGe, ordered as zinc blende (the real alloy is random), alone and with a neighbouring defect", "Capture at the (0/-1) level of defects on a site of Ge in SiGe, ordered as zinc blende (the real alloy is random)", "Capture at the (0/-1) level of a vacancy on a group-IV site, in several hosts"], "method": "Every value is calculated by DFT, and not measured, in our plane-wave PAW DFT code. Each is under its method's name: the screened hybrid HSE06; DD-r²SCAN, which is r²SCAN with a share of 1/ε∞ = 0.081 of unscreened exact exchange; the middle-range hybrid HISS; or plain r²SCAN, whose gap is too narrow. The cell has 216 sites, on r²SCAN's lattice, with a shifted 2×2×2 k-mesh and smooth cutoffs centred on 360 eV (HSE06 and HISS) and 390 eV (DD-r²SCAN and r²SCAN). The defect's runs and the band edges take large frozen cores for Ge. Each charge's start came from a search of many sites, shapes and spins in r²SCAN and HSE06, on an earlier build. HSE06 relaxed those starts. To find two states that a downhill path joins, one charge's structure is then given the other charge and relaxed. Each method relaxed both states at those spins, and followed each along the line through the minima, with closed shells kept unpolarised. Lower electronic states were searched for at both minima's structures, and not at the other points. The points take a looser SCF tolerance than the default, which moved a test's energy by under 0.2 meV. Where the carrier leaves its orbital on the defect, the difference of the two curves is extended as a straight line. Levels have Kumagai and Oba's correction (Phys. Rev. B 89, 195205), and count from that method's own band edges. Cross-sections follow Alkauskas, Yan and Van de Walle (Phys. Rev. B 90, 075202), on each method's anharmonic curves. All take HSE06's electron–phonon coupling with the bands within 26 meV of the edge, uncorrected for the cell's charge, and a point charge's Sommerfeld factor at HSE06's harmonic mean mass. That analysis is by our own code. There is no spin–orbit coupling, dispersion term, vibrational entropy or narrowing of the gap by vibrations.", "lab_check": {"result": "This kind missed most of the marks that were set before it was compared with measurements. Only its levels passed. The figures are HSE06's, mostly for Si, Ge and GaN, and no gate oxide or silicon nitride was checked.", "levels": "Passed in HSE06 and DD-r²SCAN, and missed in the other two. 55 of 57 were found, and missed by 0.13 eV on average (10% of the gap), and by up to 0.67. DD-r²SCAN's missed by 0.13, HISS's by 0.18 and r²SCAN's by 0.28. Differences within a host missed by 0.14 eV, which is 90% of their mean size, though those over 0.2 eV had the right sign in 93% of pairs. The only three in oxides (Ga₂O₃ and ZnO) were all about 0.4 eV too shallow (34 to 71% of their depth). HSE06's gaps of GaN and AlN are 8% too narrow, and the other hybrids' 5 to 16% too wide. Oxides' gaps may be further off.", "relaxation_energies": "Missed. 20 were too large by 0.17 eV on average (53% of the measured mean), as an offset and not a factor, and the other hybrids' were larger still. In GaN about 0.07 eV of that comes from how the measured ones are defined. Changes within a host were good to 28%, and those over 0.1 eV had the right sign in 96% of pairs. Ten phonon energies were 37% too low, largely as they leave out the ions beyond the cell.", "light": "Missed. All 16 energies were too low, by 0.45 eV on average (17%; DD-r²SCAN's missed by 12% and HISS's by 11%) and by up to 1.3 in ZnO, though changes over 0.2 eV within a host all had the right sign. Ten widths in GaN were within 11% on average, but their order was unreliable.", "cross_sections": "Missed badly. 30 of 44 got a value. The 16 that release under three times their relaxation energy were off by a median factor of 10, and by up to 10⁵. The other 14 were off by a median factor of about 6,000, and by up to 10¹⁰ or more, nearly all too low, as were all 7 at attractive centres.", "barriers": "Missed. The cross-sections' own had a value for only 11, which missed by 0.02 eV on average, or as much as their size. Of the 16 classical barriers on the curves, 8 were under 0.1 eV, and the rest were 0.12 to 2.3 eV. So a high barrier or a small cross-section here doesn't show that the real capture is slow."}, "known_error": "A random sample, of 69 levels of 25 defects, was repeated in HSE06 in a cell about twice as large, at one k-point. In gaps over 2 eV the levels moved by 0.3% of the gap on average, the relaxation energies by 1.5% of their mean and the barriers by 5% of theirs. In narrower gaps those were 1.3%, 7% and 27%, the last mostly in a few cases. Cross-sections typically moved under twofold, but at worst by over 10⁵ (in Ge). By the later, fuller set of those repeats, about one in nine distances between the minima, and one in seven Huang–Rhys factors, moved by 10% or more. Searching 26 crossings in all coordinates changed their barriers by about 20% of their mean, and lowered 5 by over 0.1 eV. In a small cell, VASP's HSE06 repeated 172 sums of the two relaxation energies to 0.3% of their mean in the wider gaps, and to 0.5% in the narrower. In one more it ended in another electronic state, and was 55% higher. A barrier that rests on an extended curve is rough. Searching 61 defects again, with three times the random moves, found a lower state at 7 of their 183 stable charges (4%).", "definitions": "Q is the mass-weighted distance along the straight line from the higher charge's minimum (x = 0) to the lower's (x = 1). A charge's relaxation energy is its energy at the other's structure above its own minimum. Its phonon energy is from the cell's curvature along Q about that minimum, and its Huang–Rhys factor counts the phonons in its relaxation. A barrier on the curves is the least classical energy at which the two states meet, with the carrier at its band's edge. Tunnelling or a crossing off the line can make a real activation energy far lower, and a repulsive centre's field adds to it. Marcus's is (released − λ)²/4λ, for the mean relaxation energy λ, where the two are within twofold. A capture is inverted if it releases more than the final charge's relaxation energy. Light's energies are vertical ones, between the level and that band's edge. They're given where they lie in the gap and both charges keep the carrier on the defect, and don't show that it glows. A width is at half height, for a Gaussian. It takes one vibration along the line for all those in the cell, and so is narrower than they would give wherever soft and stiff ones both take part. A cross-section is for direct capture by many phonons alone, into one final structure, and is the coefficient over √(3kT/m), with the density-of-states mass. It leaves out capture through excited or hydrogen-like states, other vibrations, Auger capture and light, so a real one can be far larger. The carrier is taken to be in its band, though many oxides trap holes by themselves. A host's atom between the sites, with an empty site beside it, has sometimes just swung aside by about 1 Å, with its bonds whole. A small v is a vacancy.", "notes_with_values_in_HSE06_unless_they_name_another_method": ["Some of these results are doubtful; see the notes after them."], "band_gap_eV": {"HSE06": 1.09, "DD-r²SCAN": 1.1, "HISS": 1.35, "r²SCAN": 0.77}, "level_above_valence_band_eV": {"HSE06": 0.52, "DD-r²SCAN": 0.48, "HISS": 0.66, "r²SCAN": 0.34}, "distance_between_the_minima_u½Å": {"HSE06": 3.6, "DD-r²SCAN": 3.4, "HISS": 3.8, "r²SCAN": 3.25}, "longest_move_of_an_atom_Å": {"HSE06": 0.23, "DD-r²SCAN": 0.2, "HISS": 0.24, "r²SCAN": 0.19}, "states": [{"charge": 0, "net_spin_μB": 0, "structure_in_HSE06": "A 4-fold site of Ge is empty.", "relaxation_energy_eV": {"HSE06": 0.16, "DD-r²SCAN": 0.13, "HISS": 0.18, "r²SCAN": 0.09}, "phonon_energy_meV": {"HSE06": 11, "DD-r²SCAN": 10, "HISS": 11, "r²SCAN": 9}, "Huang_Rhys_factor": {"HSE06": 14.0, "DD-r²SCAN": 13.0, "HISS": 17.0, "r²SCAN": 10.0}}, {"charge": -1, "net_spin_μB": 1, "structure_in_HSE06": "A 4-fold site of Ge is empty.", "relaxation_energy_eV": {"HSE06": 0.2, "DD-r²SCAN": 0.17, "HISS": 0.24, "r²SCAN": 0.09}, "phonon_energy_meV": {"HSE06": 12, "DD-r²SCAN": 12, "HISS": 12, "r²SCAN": 11}, "Huang_Rhys_factor": {"HSE06": 17.0, "DD-r²SCAN": 15.0, "HISS": 20.0, "r²SCAN": 7.9}}], "electron_capture": {"reaction": "v_Ge(0) + e⁻ → v_Ge(-1)", "centre": "neutral", "energy_released_eV": {"HSE06": 0.57, "DD-r²SCAN": 0.62, "HISS": 0.69, "r²SCAN": 0.43}, "barrier_rests_on_an_extended_curve_in": "HSE06, DD-r²SCAN, HISS and r²SCAN", "barrier_on_the_curves_eV": {"HSE06": 0.21, "DD-r²SCAN": 0.3, "HISS": 0.24, "r²SCAN": "2.4 to over 2.5, by where the extension begins"}, "Marcus's_barrier_eV": {"HSE06": 0.22, "DD-r²SCAN": 0.35, "HISS": 0.27, "r²SCAN": 0.32}, "emitted_light_eV": {"HSE06": 0.37, "DD-r²SCAN": 0.44, "HISS": 0.45, "r²SCAN": 0.34}, "its_width_at_0_K_eV": {"HSE06": 0.11, "DD-r²SCAN": 0.11, "HISS": 0.13, "r²SCAN": 0.04}, "absorbed_light_that_frees_the_carrier_eV": {"HSE06": 0.73, "DD-r²SCAN": 0.75, "HISS": 0.87, "r²SCAN": 0.52}, "direct_multiphonon_cross_section_at_300_K_cm²": {"HSE06": 2.1e-18, "DD-r²SCAN": 1.3e-19, "HISS": 7.6e-19}, "its_range_among_the_hybrids_in_decades": 1.2, "in_HSE06": {"coupling_eV_per_u½Å": 0.0033, "coupling_taken_at": "v_Ge(-1)", "Sommerfeld_factor_at_300_K": 1.0, "coefficient_at_300_K_cm³_per_s": 4.2e-11, "cross_section_cm²": {"150 K": 2.7e-20, "450 K": 1.4e-17}, "its_activation_energy_near_300_K_eV": 0.14}}, "hole_capture": {"reaction": "v_Ge(-1) + h⁺ → v_Ge(0)", "centre": "attractive", "energy_released_eV": {"HSE06": 0.52, "DD-r²SCAN": 0.48, "HISS": 0.66, "r²SCAN": 0.34}, "barrier_rests_on_an_extended_curve_in": "HSE06, HISS and r²SCAN", "barrier_on_the_curves_eV": {"HSE06": "0.3 to 1.6, by where the extension begins", "DD-r²SCAN": "not found, as too few points count", "HISS": "0.5 to 1.3, by where the extension begins", "r²SCAN": "0.2 to 0.4, by where the extension begins"}, "Marcus's_barrier_eV": {"HSE06": 0.16, "DD-r²SCAN": 0.18, "HISS": 0.24, "r²SCAN": 0.18}, "emitted_light_eV": {"HSE06": 0.36, "DD-r²SCAN": 0.35, "HISS": 0.48, "r²SCAN": 0.25}, "its_width_at_0_K_eV": {"HSE06": 0.08, "DD-r²SCAN": 0.07, "HISS": 0.09, "r²SCAN": 0.06}, "absorbed_light_that_frees_the_carrier_eV": {"HSE06": 0.72, "DD-r²SCAN": 0.66, "HISS": 0.9, "r²SCAN": 0.43}, "no_cross_section": "The curves give none."}, "agreement_between_methods": {"the_level_lies": {"in the gap's lower half": "HSE06, DD-r²SCAN, HISS and r²SCAN"}, "the_electron's_capture_is": {"inverted": "HSE06, DD-r²SCAN, HISS and r²SCAN"}, "the_hole's_capture_is": {"inverted": "HSE06, DD-r²SCAN, HISS and r²SCAN"}, "range_of_λ_among_the_hybrids_as_percent_of_its_mean": 33}, "atoms_in_HSE06": {"orbital_that_takes_the_carrier": "By Löwdin's projections at x = 0.5 and one k-point, which can make like atoms differ, it has 25% on Si2 (mostly p), 19% on Si4 (mostly p) and 5% on Ge1 (mostly p), and 12% on the half of the atoms that is furthest from the defect.", "bonds_and_near_distances_that_change_most_Å_from_0_to_-1": ["Si4–Si2 2.937 → 3.306", "Si1–Si3 2.936 → 2.743", "Si2–Si3 3.535 → 3.429", "Si4–Ge1 2.570 → 2.469", "Si2–Ge2 2.570 → 2.469", "Si5–Ge1 2.485 → 2.428", "Si6–Ge2 2.485 → 2.428", "Si5–Ge3 2.449 → 2.417", "Si6–Ge4 2.449 → 2.417"], "shortest_distances_between_a_vacancy's_neighbours_Å": ["Si–Si 2.94 → 2.74 (3.92 in the perfect crystal)", "Si–Si 2.94 → 3.31 (3.92 in the perfect crystal)", "Si–Si 3.54 → 3.43 (3.92 in the perfect crystal)", "Si–Si 3.54 → 3.43 (3.92 in the perfect crystal)", "Si–Si 3.54 → 3.43 (3.92 in the perfect crystal)", "Si–Si 3.54 → 3.43 (3.92 in the perfect crystal)"], "columns": "atom | place at x = 0, in Å from the defect's middle | move to x = 1, in Å | moments at x = 0 and 1, in μB", "nearest_atoms": ["Si1 | -1.43 1.04 -1.04 | 0.06 -0.07 0.07 | 0.00 0.03", "Si2 | 1.43 1.04 1.04 | -0.13 0.13 0.13 | 0.00 0.21", "Si3 | -1.43 -1.04 1.04 | 0.06 0.07 -0.07 | 0.00 0.03", "Si4 | 1.43 -1.04 -1.04 | -0.13 -0.13 -0.13 | 0.00 0.21", "Ge1 | 0.04 -2.57 -2.57 | 0.01 -0.11 -0.11 | 0.00 0.06", "Ge2 | 0.04 2.57 2.57 | 0.01 0.11 0.11 | 0.00 0.06", "Si5 | 1.38 -4.05 -4.05 | 0.00 -0.07 -0.07 | 0.00 0.03", "Si6 | 1.38 4.05 4.05 | 0.00 0.07 0.07 | 0.00 0.03", "Ge3 | 0.01 -5.49 -5.49 | 0.00 -0.04 -0.04 | 0.00 0.01", "Ge4 | 0.01 5.49 5.49 | 0.00 0.04 0.04 | 0.00 0.01"]}, "curves_in_HSE06": {"columns": "x | Q in u½Å | the cell's energy in eV above its own minimum, of v_Ge(0) | of v_Ge(-1). Brackets mark a point that the curve leaves out, as one charge's electrons are changing their state there or before it, and a dash one that wasn't obtained.", "points": ["-2.48 | -8.91 | 2.700 | –", "-2.03 | -7.32 | 1.485 | –", "-1.52 | -5.48 | 0.680 | –", "-0.89 | -3.22 | 0.190 | (0.352)", "0.00 | 0.00 | 0.000 | 0.199", "0.25 | 0.90 | 0.011 | 0.112", "0.50 | 1.80 | 0.043 | 0.050", "0.75 | 2.70 | 0.093 | 0.013", "1.00 | 3.60 | 0.158 | 0.000", "1.83 | 6.59 | 0.484 | 0.151", "2.64 | 9.48 | (1.005) | 0.627", "3.39 | 12.17 | – | 1.465", "4.03 | 14.49 | – | 2.674"]}, "host_crystal": {"primitive_cell_Å": ["2.7734 -2.7734 0.0000", "-2.7734 0.0000 -2.7734", "2.7734 2.7734 0.0000"], "supercell_matrix": [[3, 6, 3], [3, 0, 3], [3, 0, -3]], "nearest_image_Å": 16.6, "means_over_directions_in_HSE06": {"optical_permittivity": 12.37, "static_permittivity": 12.4}, "masses_of_one_band_and_valley_in_HSE06": {"electron": {"density_of_states": 0.33, "harmonic_mean": 0.26}, "hole": {"density_of_states": 0.46, "harmonic_mean": 0.16}}}, "notes_on_the_results": {"notes_with_values_in_HSE06_unless_they_name_another_method": ["The search for starts, in HSE06 or r²SCAN, met a state well under its own lowest v_Ge(0), at this charge or another, in which the host had rearranged further or another defect had formed. That state wasn't taken as a start.", "At the other charge's structure v_Ge(0) has a lower electronic state than the one whose values are given: by 0.09 eV in HISS (net spin 0 μB).", "The search for starts, in HSE06 or r²SCAN, met a state well under its own lowest v_Ge(-1), at this charge or another, in which the host had rearranged further or another defect had formed. That state wasn't taken as a start.", "In the search for starts v_Ge(-1) had another spin within 0.1 eV, so its spin is undecided."]}, "run_times": ["HSE06 relaxation and search for lower electronic states in our DFT code, 3 runs (215 atoms): 33 to 71 s each on one H200.", "HSE06 in our DFT code: both charges' relaxations, the points of both curves, and the searches for lower electronic states (215 atoms): 395 s on one H200.", "HSE06 relaxation of the perfect supercell, and band edges in the primitive cell, in our DFT code (216 atoms): 20 s on one H200.", "HSE06 electron–phonon couplings with the band edges in our DFT code (215 atoms): 258 s on one H200.", "DD-r²SCAN in our DFT code: both charges' relaxations, the points of both curves, and the searches for lower electronic states (215 atoms): 632 s on one H200.", "DD-r²SCAN relaxation of the perfect supercell, and band edges in the primitive cell, in our DFT code (216 atoms): 28 s on one H200.", "HISS in our DFT code: both charges' relaxations, the points of both curves, and the searches for lower electronic states (215 atoms): 353 s on one H200.", "HISS relaxation of the perfect supercell, and band edges in the primitive cell, in our DFT code (216 atoms): 24 s on one H200.", "r²SCAN in our DFT code: both charges' relaxations, the points of both curves, and the searches for lower electronic states (215 atoms): 1,552 s on 32 vCPUs (AMD EPYC).", "r²SCAN relaxation of the perfect supercell, and band edges in the primitive cell, in our DFT code (216 atoms): 45 s on 32 vCPUs (AMD EPYC)."]}